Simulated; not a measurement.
{"formula": "La2MnSbO7", "space_group": "Imma", "property": "lattice thermal conductivity", "of": {"temperature_K": 300}, "method": {"name": "harmonic phonons by finite displacements in r²SCAN+U", "program": "Our DFT code for the forces and phonopy 4.13 for the interpolation, with our own scripts for the force constants and sums", "known_error": "In our tests of r²SCAN, 11 of 136 crystals with a measured structure had an imaginary mode, and in 7 crystals whose lowest mode was at 20i to 73i cm⁻¹, VASP's lay within 9 cm⁻¹ of it."}, "notes": ["Wavevectors q are in the reciprocal axes of the conventional cell.", "The values leave out spin–orbit coupling.", "The remaining notes are on the crystal's structure and ground state.", "In our tests on oxides, the gap in r²SCAN with a U missed measured ones by 0.5 eV on average, and was about as often too wide as too narrow.", "r²SCAN+U can choose the wrong magnetic order, or give one to a crystal that really has none."], "caution": "Some of these results are doubtful; see the notes after them.", "values": {"conductivity_W_per_m_K": null}, "structure": {"cell": {"a": 7.314, "b": 7.611, "c": 10.661}, "sites": [["La", "4a", 0, 0, 0], ["La", "4c", 0.25, 0.25, 0.25], ["Mn", "4d", 0.25, 0.25, 0.75], ["Sb", "4b", 0, 0, 0.5], ["O", "4e", 0, 0.25, 0.1223], ["O", "4e", 0, 0.25, 0.4304], ["O", "4e", 0, 0.25, 0.822], ["O", "16j", 0.1986, 0.0387, 0.6237]], "relaxed_in": "r²SCAN+U (U = 1.7 eV on Mn)", "starting_structure": "a guess, made by putting other elements into another crystal's structure, and relaxing or resizing it with learned potentials"}, "ground_state": {"method": "r²SCAN+U", "program": "our DFT code", "energy_above_hull_meV_per_atom": 28, "magnetic_order": "ferromagnetic", "kind_of_order_is_decided_in_this_method": false}, "notes_on_the_results": {"notes": ["No conductivity was calculated, since the Boltzmann equation needs every phonon to be real.", "With so small a gap the electrons are smeared by 0.15 eV, as a metal's are, which can put some of them across it.", "There are imaginary modes at 5 of the 5 wavevectors that were calculated. The lowest calculated mode is 159i cm⁻¹ at the zone-boundary point q = (0, 0, 1). It has 68% of its kinetic energy on O and 30% on Sb. O moves furthest. So the crystal would distort at 0 K, unless zero-point motion prevents it. Heat can make such a structure stable, which harmonic phonons can't show.", "The remaining notes are on the crystal's structure and ground state.", "The magnetic order is undecided, since the lowest states are too close to rank with confidence.", "The gap depends on the order: in r²SCAN+U and on the same k-points, another state, with opposed spins and no net moment, has a gap that is 0.33 eV wider."]}, "run_times": {"this_property": ["Our DFT code, r²SCAN+U single point, 94 runs (spin-polarised): from 21 s (22 atoms, 128 k-points) to 2.8 min (44 atoms, 64 k-points) on 16 vCPUs (AMD EPYC), summing to 2.6 h.", "phonopy, phonon spectrum and thermal properties from given force constants (22 atoms): 3 s on 4 vCPUs (AMD EPYC).", "phonopy, phonon density of states from given force constants (22 atoms): 2 s on 4 vCPUs (AMD EPYC).", "Together these used 41 vCPU-hours."]}}